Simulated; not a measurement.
{"formula": "UMo2O8", "space_group": "Pban", "property": "effective masses", "method": {"name": "r²SCAN+U without spin–orbit coupling or phonons, as the bare bands' conductivity masses, averaged over each edge's carriers at 300 K", "program": "The DFT code and BoltzTraP2 26.3.1", "known_error": "We have no test on magnets or on bands as narrow as its electrons', whose masses depend strongly on the functional and the U, and whose real carriers often hop as small polarons."}, "notes": ["A carrier's mass is the harmonic mean over directions.", "The distance to the next band is the least at one k-point, among the states within 0.1 eV of the edge.", "The moments are held in their order, which a real crystal may have lost at 300 K. Another order, even of nearly the same energy, can halve or double a heavy mass.", "Values are capped at 50 mₑ. A heavier mass is only rough, and the interpolation's noise can make it far too light.", "These masses can depend strongly on the U, and with the same U two codes differed by a quarter in one of our tests. Real carriers in such a crystal may hop as small polarons, which are left out.", "In reality an actinide's 5f bands are much changed by spin–orbit coupling and by correlation, which are left out, so the figures for any edge that is made of them are only a rough guide.", "The remaining notes are on the crystal's structure and ground state.", "The ground state's moments on uranium are the spins alone, without the orbital moments that spin–orbit coupling brings. The real moments on uranium, and their order, may be quite different, or they may vanish.", "In our tests on UO₂, CeO₂ and CeF₃, the gap in r²SCAN+U was about 1 to 3 eV too narrow (against the measured gaps in Chen and Kaltsoyannis, J. Phys. Chem. C 126, 11426, 2022; Lukens et al., Chemical Science, 2023; and Itoh et al., Journal of Luminescence, 2009).", "r²SCAN+U can choose the wrong magnetic order, or give one to a crystal that really has none."], "caution": "Some of these results are doubtful; see the notes after them.", "values": {"electron_mass_mₑ": 4.2, "electron_masses_by_direction_mₑ": {"along a": 1.6, "along c": 17, "along b": "over 50"}, "electron_density_of_states_mass_mₑ": 8.2, "effective_density_of_conduction_states_at_300_K_per_cm3": 5.9e+20, "distance_to_the_next_conduction_band_of_its_spin_eV": 0.0, "hole_mass_mₑ": 2.5, "hole_masses_by_direction_mₑ": {"along a": 0.84, "along c": "over 50", "along b": "over 50"}, "hole_density_of_states_mass_mₑ": 8.3, "effective_density_of_valence_states_at_300_K_per_cm3": 6e+20, "distance_to_the_next_valence_band_of_its_spin_eV": 0.0}, "structure": {"origin_choice": 2, "cell": {"a": 7.34, "b": 20.141, "c": 4.132}, "sites": [["U", "4i", 0.25, 0.0131, 0], ["Mo", "8m", 0.0025, 0.6607, 0.0943], ["O", "4g", 0.05, 0.25, 0], ["O", "4i", 0.25, 0.1334, 0], ["O", "4i", 0.25, 0.6733, 0], ["O", "4j", 0.25, 0.0146, 0.5], ["O", "8m", 0.0026, 0.6597, 0.5051], ["O", "8m", 0.0373, 0.5635, 0.0078]], "relaxed_in": "r²SCAN+U (U = 1 eV on uranium and 2.7 eV on Mo)", "starting_structure": "a measured one from the Crystallography Open Database"}, "ground_state": {"method": "r²SCAN+U", "program": "dft", "energy_above_hull_meV_per_atom": 0, "magnetic_order": "antiferromagnetic"}, "notes_on_the_results": {"notes": ["Electrons: 1.55 mₑ along a, 16.9 along c and 93 along b, with a harmonic mean of 4.19. Their density-of-states mass, with all bands and valleys, is 8.23 mₑ. Two bands of one spin meet at the edge, to within 5 meV.", "Holes: 0.84 mₑ along a, 160 along c and over 160 along b, with a harmonic mean of 2.50. Their density-of-states mass, with all bands and valleys, is 8.25 mₑ. Two bands of one spin meet at the edge, to within 5 meV.", "HSE06 puts a band edge in another valley, so the masses may differ from these.", "The magnetic cell is twice as large as the crystal's primitive cell. That folds the bands, so the next band can be the same one, brought from another wavevector."]}, "run_times": {"this_property": ["r²SCAN+U single point with band energies (88 atoms, 40 k-points, bands at 18 k-points, spin-polarised): 5.2 min on 32 vCPUs (AMD EPYC).", "r²SCAN+U single point with band energies, 8 runs (88 atoms, 40 k-points, spin-polarised): from 11 min (bands at 2 k-points) to 45 min (bands at 160 k-points) on 16 vCPUs (AMD EPYC), summing to 3.9 h.", "BoltzTraP2, band interpolation and Boltzmann transport (88 atoms, 36 bands, 345 irreducible k-points): 4 s on 4 vCPUs (Intel Xeon).", "Together these used 65 vCPU-hours."]}}